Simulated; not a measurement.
{"formula": "Ba2ZnF8", "space_group": "C2/m", "property": "dielectric response", "method": {"name": "r²SCAN finite displacements for the vibrations and the Born charges, by forces and Berry phases, and HSE06 perturbation theory for the electronic permittivity, at 0 K, in its magnetic order", "program": "dft", "known_error": "In our tests of this method on magnetic insulators in which HSE06 gave a value, most of them with a U, the electronic permittivity was typically 5% from the measured one (12 crystals, whose mean errors reached 10%), and the static one typically 7% (15, many measured at room temperature, whose mean errors reached 21%)."}, "notes": ["Perturbation theory here doesn't take r²SCAN with spin, so the electronic permittivity is HSE06's, on the same structure.", "The indices and the reflectance, at normal incidence, hold well below the gap and above the vibrations, and the polarisability is by Clausius and Mossotti's relation. A single permittivity is a mean over directions, and the single index and the reflectance follow from the mean electronic permittivity. The principal indices are listed lowest first, and the birefringence is their spread.", "Tensors have x along a and y in the plane of a and b, and a Born tensor is that of the atom at its site's listed position, with a row for each direction of the field. An element's sites are numbered in the structure's order.", "The listed frequencies are harmonic, at Γ and transverse, with each degenerate set given once, and a negative one is imaginary. Stability away from Γ wasn't calculated.", "The remaining notes are on the crystal's structure and ground state.", "Where the moments lie on non-metals, the gap in r²SCAN can be far narrower than a hybrid functional's.", "r²SCAN can choose the wrong magnetic order, or give one to a crystal that really has none."], "caution": "Some of these results are doubtful; see the notes after them.", "values": {"static_permittivity": null, "electronic_permittivity": 3.26, "ionic_permittivity": null, "refractive_index": 1.8, "principal_refractive_indices": [1.523, 1.873, 1.987], "birefringence": 0.464, "reflectance_below_the_gap": 0.082, "electronic_polarisability_Å3_per_formula_unit": 16.6, "static_permittivity_tensor": null, "electronic_permittivity_tensor": [[3.7, 0, -0.22], [0, 2.32, 0], [-0.22, 0, 3.76]], "born_charges_e": [{"site": "Ba", "mean": 2.91, "tensor": [[2.8, 0, -0.25], [0, 2.8, 0], [-0.04, 0, 3.15]]}, {"site": "Zn", "mean": 1.52, "tensor": [[1.41, 0, 0.18], [0, 2.09, 0], [-0.19, 0, 1.05]]}, {"site": "F1", "mean": -0.73, "tensor": [[-0.29, 0, -0.24], [0, -0.93, 0], [-0.27, 0, -0.96]]}, {"site": "F2", "mean": -0.8, "tensor": [[-0.95, 0, 0.1], [0, -0.87, 0], [0.23, 0, -0.58]]}, {"site": "F3", "mean": -1.55, "tensor": [[-1.72, 0, 0.27], [0, -1.33, 0], [0.08, 0, -1.61]]}, {"site": "F4", "mean": -0.59, "tensor": [[-0.55, 0, 0.04], [0, -0.71, 0], [0.09, 0, -0.52]]}], "infrared_active_frequencies_cm-1": [-20, 94, 98, 107, 122, 185, 193, 204, 214, 219, 234, 279, 313, 510, 554], "permittivity_that_each_adds": null, "other_optical_frequencies_cm-1": [-94, 70, 94, 103, 116, 185, 191, 207, 215, 227, 263, 268, 363, 460, 483], "highest_polar_longitudinal_frequency_cm-1": 562}, "structure": {"cell": {"a": 14.852, "b": 4.562, "c": 5.09, "beta": 110.14}, "sites": [["Ba", "4i", 0.3334, 0, 0.3263], ["Zn", "2a", 0, 0, 0], ["F", "4i", 0.0803, 0, 0.3698], ["F", "4i", 0.1126, 0, 0.9168], ["F", "4i", 0.2698, 0, 0.757], ["F", "4i", 0.4979, 0, 0.1854]], "relaxed_in": "r²SCAN", "starting_structure": "a calculated one from the Alexandria database"}, "ground_state": {"method": "r²SCAN", "program": "dft", "energy_above_hull_meV_per_atom": 60, "magnetic_order": "antiferromagnetic"}, "notes_on_the_results": {"notes": ["Those differ slightly, which adds to the error of any difference between the runs, and can by itself fail a check.", "The static permittivity is too unsure to count as a result. A vibration at Γ is imaginary, at 94i cm⁻¹, so in r²SCAN the crystal would distort, unless zero-point motion or heat holds it. The ions' response holds only at a minimum. Moving the atoms along the vibration at 94i cm⁻¹ would lower the space group to P-1. From the electrons and the real vibrations alone, the static permittivity would be 11.1 along b, and from 9.06 to 10.5 in the plane of a and c, with a mean of 10.2. That leaves out a polar vibration that came out imaginary or at zero, so a real crystal's value may be far higher for a field along that vibration's dipole.", "The lowest optical vibration's kinetic energy is 99% F, and the highest one's 71% F and 29% Zn.", "By site, the lowest vibration's kinetic energy is 65% F4, 22% F1 and 12% F2.", "Where the gap without exact exchange is narrow or closed, as it is here, HSE06's electronic permittivity can be far off.", "Whether it has a gap depends on its magnetic state, since it is a metal in at least one other that was tried.", "The structure's symmetry forbids piezoelectricity.", "For comparison, the crystal was relaxed again and calculated wholly in PBEsol. Its volume there is 0.8% smaller. Its gap on the k-mesh is then 0.37 eV. That gives a mean electronic permittivity of 6.36 and no firm static one, with the lowest vibration at 93i cm⁻¹. That relaxation, and any run in PBEsol with phonons or Berry phases, count in this record's times, but not in its values."]}, "run_times": {"this_property": ["r²SCAN finite-difference Γ-point phonons with their ground state (22 atoms, 81 k-points, spin-polarised): 6.4 min on 16 vCPUs (Intel Xeon).", "r²SCAN single point with Berry-phase polarisation, 20 runs (22 atoms, 256 k-points, spin-polarised): 21 s to 3.2 min each on 16 vCPUs, summing to 25 min.", "r²SCAN single point with Berry-phase polarisation, 3 runs (22 atoms, 256 k-points, spin-polarised): 7.3 to 8.3 min each on 16 vCPUs (Intel Xeon), summing to 23 min.", "HSE06 single point (22 atoms, 30 k-points, spin-polarised): 35 s on 16 vCPUs (Intel Xeon).", "HSE06 DFPT permittivity and Born charges with their ground state (22 atoms, 30 k-points, further k-points of its own for the field's response, spin-polarised): 11 min on 32 vCPUs (Intel Xeon).", "PBEsol single point (22 atoms, 30 k-points, spin-polarised): 30 s on 4 vCPUs (Intel Xeon).", "PBEsol single point, 2 runs (22 atoms, spin-polarised): 9 s (160 k-points) and 15 s (120 k-points) on 16 vCPUs.", "PBEsol relaxation (22 atoms, 81 k-points, spin-polarised, 7 steps): 9 s on 16 vCPUs (AMD EPYC).", "PBEsol single point with band energies, 3 runs (22 atoms, 120 k-points, spin-polarised): from 17 s (bands at 21 k-points) to 48 s (bands at 138 k-points) on 16 vCPUs (Intel Xeon), summing to 87 s.", "PBEsol DFPT Γ-point phonons, permittivity and Born charges with their ground state (22 atoms, 120 k-points, further k-points of its own for the field's response, spin-polarised): 7.2 min on 16 vCPUs (Intel Xeon).", "Together these used 23 vCPU-hours."]}}